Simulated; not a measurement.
{"formula": "ZnTiSb2O6", "space_group": "P1", "property": "dielectric response", "method": {"name": "r²SCAN perturbation theory, at 0 K", "program": "dft", "known_error": "In our tests against measurements, in r²SCAN, electronic permittivities under 5, in transition metals' compounds, were typically 10% off (4 crystals), and static ones from 20 to 40 were 16% off (20, mostly measured at room temperature)."}, "notes": ["The indices and the reflectance, at normal incidence, hold well below the gap and above the vibrations, and the polarisability is by Clausius and Mossotti's relation. A single permittivity is a mean over directions, and the single index and the reflectance follow from the mean electronic permittivity. The principal indices are listed lowest first, and the birefringence is their spread.", "Tensors have x along a and y in the plane of a and b, and a Born tensor is that of the atom at its site's listed position, with a row for each direction of the field. An element's sites are numbered in the structure's order.", "The listed frequencies are harmonic, at Γ and transverse, with each degenerate set given once. Stability away from Γ wasn't calculated.", "The static permittivity is for a cell that keeps its shape, so it leaves out any part from a piezoelectric strain.", "The values leave out spin–orbit coupling.", "The remaining notes are on the crystal's structure and ground state.", "The gap in r²SCAN is typically 20 to 30% too narrow, by our tests."], "structure": {"cell": {"a": 5.383, "b": 5.403, "c": 5.868, "alpha": 116.13, "beta": 113.65, "gamma": 91.84}, "sites": [["Zn", "1a", 0, 0, 0], ["Ti", "1a", 0.4858, 0.4484, 0.9703], ["Sb", "1a", 0.3461, 0.7213, 0.5621], ["Sb", "1a", 0.8652, 0.3061, 0.5548], ["O", "1a", 0.1335, 0.2289, 0.8601], ["O", "1a", 0.1585, 0.258, 0.4075], ["O", "1a", 0.178, 0.6877, 0.8367], ["O", "1a", 0.6268, 0.1341, 0.8705], ["O", "1a", 0.6402, 0.6235, 0.3508], ["O", "1a", 0.6665, 0.6425, 0.8399]], "relaxed_in": "r²SCAN", "starting_structure": "a calculated one from the Alexandria database"}, "values": {"static_permittivity": 27.4, "electronic_permittivity": 4.99, "ionic_permittivity": 22.4, "refractive_index": 2.23, "principal_refractive_indices": [2.15, 2.245, 2.304], "birefringence": 0.155, "reflectance_below_the_gap": 0.146, "electronic_polarisability_Å3_per_formula_unit": 18.5, "static_permittivity_tensor": [[43.6, 6.1, -7.8], [6.1, 21.1, 1.6], [-7.8, 1.6, 17.6]], "electronic_permittivity_tensor": [[5.07, 0.04, -0.32], [0.04, 5.04, 0.02], [-0.32, 0.02, 4.86]], "born_charges_e": [{"site": "Zn", "mean": 2.59, "tensor": [[2.62, -0.03, -0.25], [-0.01, 2.58, 0.35], [-0.26, 0.28, 2.57]]}, {"site": "Ti", "mean": 4.28, "tensor": [[3.91, 0.33, -0.45], [-0.37, 4.13, -0.35], [-0.16, 0.11, 4.8]]}, {"site": "Sb1", "mean": 4.17, "tensor": [[4.11, 0.77, -0.5], [0.7, 4.78, 0.59], [-0.67, 0.48, 3.63]]}, {"site": "Sb2", "mean": 3.7, "tensor": [[4.62, -0.54, 0.17], [-0.1, 3.27, -0.71], [0.03, -0.87, 3.2]]}, {"site": "O1", "mean": -2.23, "tensor": [[-2.61, -0.47, -0.7], [0.04, -2.1, 0.72], [-0.89, 0.37, -1.98]]}, {"site": "O2", "mean": -2.36, "tensor": [[-2.57, -0.62, 0.15], [-0.58, -2.37, -0.2], [0.4, -0.41, -2.13]]}, {"site": "O3", "mean": -2.31, "tensor": [[-2.61, -0.34, 0.36], [-0.05, -2.42, -0.01], [0.23, 0.21, -1.91]]}, {"site": "O4", "mean": -2.55, "tensor": [[-2.14, 0.78, 0.09], [0.49, -3.49, -1.36], [0.02, -1.14, -2.02]]}, {"site": "O5", "mean": -2.73, "tensor": [[-2.3, 0.27, 0.75], [0.26, -1.62, 0.39], [0.83, 0.51, -4.28]]}, {"site": "O6", "mean": -2.55, "tensor": [[-3.02, -0.15, 0.38], [-0.37, -2.76, 0.57], [0.47, 0.46, -1.89]]}], "infrared_active_frequencies_cm-1": [69, 94, 119, 120, 139, 168, 176, 182, 204, 233, 240, 267, 282, 315, 325, 365, 382, 391, 430, 452, 514, 517, 561, 589, 633, 668, 757], "permittivity_that_each_adds": [7.81, 0.63, 1.53, 0.92, 1.98, 0.76, 0.62, 0.6, 0.63, 0.66, 1.28, 0.43, 0.81, 0.44, 0.03, 0.62, 0.11, 0.7, 0.13, 0.16, 0.59, 0.12, 0.2, 0.13, 0.31, 0.14, 0.05], "other_optical_frequencies_cm-1": [], "highest_polar_longitudinal_frequency_cm-1": 793}, "ground_state": {"method": "r²SCAN", "program": "dft", "energy_above_hull_meV_per_atom": 77, "magnetic_order": "none"}, "notes_on_the_results": {"notes": ["Of the 22.4 that the ions add to the mean permittivity, 7.81 comes from the vibration at 69 cm⁻¹ (kinetic energy 56% Sb and 31% O) and 1.98 from that at 139 cm⁻¹ (41% Sb, 27% O, 22% Zn and 11% Ti). The polar vibrations' mean frequency, weighted by what each adds and taken over inverse squares, is 102 cm⁻¹.", "The lowest optical vibration's kinetic energy is 56% Sb and 31% O, and the highest one's 92% O."]}, "run_times": {"this_property": ["r²SCAN DFPT Γ-point phonons, permittivity and Born charges with their ground state (10 atoms, 120 k-points, further k-points of its own for the field's response): 38 s on 16 vCPUs (AMD EPYC)."]}}